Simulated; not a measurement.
{"formula": "HgSnSe", "space_group": "R3m", "property": "relaxed structure and formation energy", "method": {"name": "r²SCAN+rVV10", "program": "our DFT code", "known_error": "On layered crystals in our tests, it missed measured formation enthalpies by 0.08 eV per atom and volumes by 1.9% on average. Its competing phases and elements may have used any of our builds. Put on one zero, their energies agreed within 0.13 meV per atom in nine of ten, but about one magnetic run in fifty ended in another state."}, "notes": ["A learned potential took the relaxation's first steps, and DFT finished it. No distortion of lower symmetry was looked for, except any that an order of spins or orbitals brings, so the crystal may be unstable against one.", "The values with spin–orbit coupling rest on a further run, with no atom moved. All the others leave it out. In our tests on six compounds, our DFT code and VASP differed by 0.01 eV per atom on average in the coupling's effect on the formation energy.", "The hull is built from a list of measured and predicted phases of these elements, in the same method. Most of those were relaxed by a learned potential and then loosely by DFT, which in a few left the potential's cell as it was.", "The gap in r²SCAN+rVV10 is typically 20 to 30% too narrow, by our tests."], "structure": {"cell": {"a": 3.761, "c": 25.84}, "sites": [["Hg", "3a", 0, 0, 0], ["Sn", "3a", 0, 0, 0.1428], ["Se", "3a", 0, 0, 0.8714]], "relaxed_in": "r²SCAN+rVV10", "before_relaxation": {"source": "a calculated one from the Alexandria database", "space_group": "R3m", "cell": {"a": 3.882, "c": 26.797}, "sites": [["Hg", "3a", 0, 0, 0], ["Sn", "3a", 0, 0, 0.1426], ["Se", "3a", 0, 0, 0.8684]]}}, "values": {"formation_energy_eV_per_atom": -0.125, "energy_above_hull_meV_per_atom": 193, "cohesive_energy_eV_per_atom": 2.43, "band_gap_eV": 1.43, "gap_is_direct": false, "least_direct_gap_eV": 1.61, "density_g_per_cm3": 6.27, "volume_Å3_per_atom": 35.16, "magnetic_order": "none", "formation_energy_with_spin_orbit_eV_per_atom": -0.095, "band_gap_with_spin_orbit_eV": 1.38, "least_direct_gap_with_spin_orbit_eV": 1.55, "dimensions_of_bonding": 2, "is_polar": true, "nearest_neighbours_Å": {"Sn–Se": 2.7, "Hg–Se": 3.32}, "neighbours": {"Hg": "1 Se at 3.32 Å", "Sn": "3 Se at 2.70 Å [SnSe₃ trigonal pyramid]", "Se": "3 Sn at 2.70 Å and 1 Hg at 3.32 Å [SeSn₃ trigonal pyramid]"}, "shortest_distances_of_other_pairs_Å": {"Hg–Sn": 3.69, "Hg–Hg": 3.76, "Sn–Sn": 3.76}, "lowest_mixture_of_other_formulas": [{"formula": "SnSe", "space_group": "Pnma", "share_of_atoms": 0.667, "formation_energy_eV_per_atom": -0.478, "structure_is_from": "the Materials Project"}, {"formula": "Hg", "share_of_atoms": 0.333}], "energy_above_that_mixture_meV_per_atom": 193}, "notes_on_the_results": {"notes": ["Through its 3 Se, Sn shares corners with 6 Sn (Sn–Se–Sn 88°). That count leaves out Hg.", "The strongest bonds, judged by their lengths, form layers, and the shortest contact between those is Hg–Sn at 3.69 Å.", "The formation energy is relative to solid Hg, grey Sn and trigonal Se.", "Another structure of this formula, one from Alexandria in space group Cmme, lies 150 meV per atom below the crystal. That structure has a formation energy of −0.276 eV per atom and 26.4 Å³ per atom, and is listed with 6 atoms in its primitive cell. On its own mesh of k-points, that structure's gap is zero in r²SCAN+rVV10.", "No moments survive from a start with parallel spins.", "The band gap is indirect, from a point near k = (0.34, 0.31, 0.5) to the zone-boundary point k = (0, 0.5, 1). The least direct gap lies at a point near k = (0.33, 0.33, 0). Here k is in the reciprocal axes of the conventional cell."]}, "run_times": {"relaxation_and_ground_state": ["The learned potential PET-MAD, first guess at the structure, which DFT may not use (3 atoms): 12 s on 4 vCPUs (Intel Xeon).", "Our DFT code, r²SCAN+rVV10 single point, 2 runs (3 atoms): 5 s (64 k-points) and 7 s (100 k-points, spin-polarised) on 4 vCPUs (AMD EPYC).", "Our DFT code, r²SCAN+rVV10 relaxation, 2 runs (3 atoms): 11 s (100 k-points, 6 steps) and 17 s (432 k-points, 5 steps) on 4 vCPUs (AMD EPYC).", "Our DFT code, r²SCAN+rVV10 single point with band energies, 3 runs (3 atoms, 100 k-points): from 8 s (bands at 81 k-points) to 9 s (bands at 72 k-points) on 4 vCPUs (AMD EPYC), summing to 25 s.", "Our DFT code, r²SCAN+rVV10+SOC single point with band energies (3 atoms, 64 k-points, bands at 12 k-points): 10 s on 4 vCPUs (AMD EPYC).", "Together these used 5.8 vCPU-minutes."]}}